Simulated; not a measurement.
{"formula": "Ca3Mg2Fe(CO3)6", "space_group": "P-1", "property": "orbital make-up of the electronic states", "method": {"name": "r²SCAN+U (U = 2.5 eV on Fe), with Löwdin's projections of the states", "program": "our DFT code", "known_error": "In our tests on eleven compounds of Cr to Ni, VASP's U, which acts on other orbitals than our DFT code's, gave the d states 1 to 9 points more of the valence edge, in one made the lowest empty state another band's, and moved the d states' centre up by up to 0.4 eV and the anion's p down by up to 0.6 in the five where those were compared, while another choice of orbitals often changes a share by 10 to 60% of itself."}, "notes": ["Our DFT code projects the states on free atoms' orbitals, made orthogonal by Löwdin's method, and our own script averages over energy, so counts and shares are approximate.", "A shell's centre is the mean energy of the middle 80% of its filled states, over all its element's atoms, and its marks are the means around their 10% and 90% points. Its count includes its share of the bonds, so a formally empty shell has one too.", "What a shell has below the lowest energy that is counted, as in the 2s bands of N, O and F, is left out, so its count can be short.", "Energies are from the valence-band top, and states are counted down to −12 eV. A shell may have gaps between its marks, so its centre is a mean and needn't be a level. Weight in a distant band can pull a mark far out, and the centre too.", "The U lowers the filled states of the shell that it acts on and raises the empty ones, so these figures depend on its size.", "The shares of the highest filled and the lowest empty state are means over any states that are degenerate with them. Those within 0.3 eV can differ, since a flatter band nearby can outweigh that state.", "The rest of the states lies in shells that aren't named, such as most elements' outer s, or in no orbital, as between the atoms. Most metals' empty p shells aren't projected on, so their neighbours' counts and shares take in part of that weight.", "The empty d shell of Ca is projected on for the shares, and not for the counts.", "The d shell of Ca is wide enough to take in part of the neighbours' states, so its weight in the filled states can be too high.", "The remaining notes are on the crystal's structure and ground state.", "In our tests on oxides, the gap in r²SCAN with a U missed measured ones by 0.5 eV on average, and was about as often too wide as too narrow.", "r²SCAN+U can choose the wrong magnetic order, or give one to a crystal that really has none."], "caution": "The crystal's structure or ground state is in some doubt; see the notes after the results.", "structure": {"cell": {"a": 4.819, "b": 6.019, "c": 12.374, "alpha": 100.4, "beta": 89.61, "gamma": 113.69}, "sites": [["Ca", "1a", 0, 0, 0], ["Ca", "2i", 0.345, 0.6661, 0.6697], ["Mg", "2i", 0.3316, 0.6682, 0.166], ["Fe", "1b", 0, 0, 0.5], ["C", "2i", 0.0127, 0.0151, 0.7496], ["C", "2i", 0.3234, 0.6466, 0.9192], ["C", "2i", 0.3368, 0.6867, 0.4134], ["O", "2i", 0.0678, 0.9089, 0.6574], ["O", "2i", 0.0721, 0.691, 0.4225], ["O", "2i", 0.1254, 0.5664, 0.8367], ["O", "2i", 0.2113, 0.0989, 0.8322], ["O", "2i", 0.2457, 0.9711, 0.2393], ["O", "2i", 0.2648, 0.7439, 0.0129], ["O", "2i", 0.4063, 0.5995, 0.3198], ["O", "2i", 0.4155, 0.3617, 0.0932], ["O", "2i", 0.4756, 0.2383, 0.5014]], "relaxed_in": "r²SCAN+U (U = 2.5 eV on Fe)", "starting_structure": "a calculated one from the Materials Project"}, "values": {"filled_shells": {"Fe 3d": {"electrons_per_atom": 6.2, "centre_eV": -3.19, "lower_mark_eV": -5.9, "upper_mark_eV": -0.2}, "C 2p": {"electrons_per_atom": 1.4, "centre_eV": -7.58, "lower_mark_eV": -8.2, "upper_mark_eV": -6.6}, "O 2p": {"electrons_per_atom": 4.9, "centre_eV": -4.72, "lower_mark_eV": -8.7, "upper_mark_eV": -2.2}}, "shares_within_0.3_eV_of_the_valence_band_top_percent": {"Fe 3d": 91, "O 2p": 7, "the rest": 1}, "shares_within_0.3_eV_of_the_conduction_band_bottom_percent": {"Fe 3d": 88, "C 2p": 5, "O 2p": 4, "Ca 3d": 1, "the rest": 3}, "shares_of_the_highest_filled_state_percent": {"Fe 3d": 91, "O 2p": 8, "the rest": 1}, "shares_of_the_lowest_empty_state_percent": {"Fe 3d": 77, "C 2p": 11, "O 2p": 6, "the rest": 6}}, "ground_state": {"method": "r²SCAN+U", "program": "our DFT code", "energy_above_hull_meV_per_atom": 0, "magnetic_order": "antiferromagnetic"}, "notes_on_the_results": {"notes": ["The remaining notes are on the crystal's structure and ground state.", "The electrons with a U may settle in several states, and this is the lowest that a search found in this cell."]}, "run_times": {"this_property": ["Our DFT code, r²SCAN+U single point with density of states, 2 runs (60 atoms, 45 k-points, 350-point k-mesh for the density of states, spin-polarised): 8.4 to 9.7 min each on 16 vCPUs (AMD EPYC).", "Of these, the runs added for the analysis of the shells (methods run: r²SCAN+U) used 2.6 vCPU-hours.", "Of these, the runs added for the analysis of the band edges (methods run: r²SCAN+U) used 2.2 vCPU-hours.", "A calculation may also rest on runs that weren't added for it."]}}